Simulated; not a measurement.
{"formula": "NaAgZn2Cl6", "space_group": "C2/c", "property": "effective masses", "method": {"name": "r²SCAN+rVV10 without spin–orbit coupling or phonons, as the bare bands' conductivity masses, averaged over each edge's carriers at 300 K", "program": "The DFT code and BoltzTraP2 26.3.1", "known_error": "We have no test on bands as narrow as its holes', whose masses depend strongly on the functional, and whose real carriers often hop as small polarons, while in our tests the electrons' masses of 12 semiconductors were 8% off HSE06's."}, "notes": ["A carrier's mass is the harmonic mean over directions.", "The distance to the next band is the least at one k-point, among the states within 0.1 eV of the edge.", "Coordinates of k are in the reciprocal axes of the conventional cell.", "The remaining notes are on the crystal's structure and ground state.", "r²SCAN+rVV10 puts Cu's and Ag's filled d levels too high, so such a compound's gap is typically 1 to 2 eV too narrow, and can close."], "values": {"electron_mass_mₑ": 0.4, "electron_masses_by_direction_mₑ": {"at 12° from the normal to the bc plane": 0.37, "along b": 0.4, "at 12° from c": 0.41}, "electron_density_of_states_mass_mₑ": 0.39, "effective_density_of_conduction_states_at_300_K_per_cm3": 6.1e+18, "conduction_bottom_at": "Γ", "distance_to_the_next_conduction_band_eV": 1.39, "hole_mass_mₑ": 4.3, "hole_masses_by_direction_mₑ": {"at 10° from a": 2.3, "along b": 5.2, "at 10° from the normal to the ab plane": 14}, "hole_density_of_states_mass_mₑ": 4.4, "effective_density_of_valence_states_at_300_K_per_cm3": 2.3e+20, "valence_top_at": "zone-boundary point k = (1, 0, 0)", "distance_to_the_next_valence_band_eV": 0.0}, "structure": {"cell": {"a": 12.634, "b": 11.532, "c": 6.614, "beta": 101.06}, "sites": [["Na", "4e", 0, 0.2293, 0.25], ["Ag", "4e", 0, 0.5989, 0.25], ["Zn", "8f", 0.2, 0.0891, 0.789], ["Cl", "8f", 0.1194, 0.4155, 0.1382], ["Cl", "8f", 0.1326, 0.2483, 0.624], ["Cl", "8f", 0.1341, 0.0708, 0.0917]], "relaxed_in": "r²SCAN+rVV10", "starting_structure": "a calculated one from the Alexandria database"}, "ground_state": {"method": "r²SCAN+rVV10", "program": "dft", "energy_above_hull_meV_per_atom": 12, "magnetic_order": "none"}, "run_times": {"this_property": ["r²SCAN+rVV10 single point with band energies, 6 runs (20 atoms, 24 k-points): from 12 s (bands at 39 k-points) to 60 s (bands at 320 k-points) on 16 vCPUs, summing to 3.4 min.", "BoltzTraP2, band interpolation and Boltzmann transport (20 atoms, 5 bands, 581 irreducible k-points): 15 s on 4 vCPUs (AMD EPYC).", "Together these used 56 vCPU-minutes."]}}